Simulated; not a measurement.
{"formula": "CsLiCeCl6", "space_group": "P-31c", "property": "effective masses", "method": {"name": "r²SCAN+rVV10 without spin–orbit coupling or phonons, as the bare bands' conductivity masses, averaged over each edge's carriers at 300 K", "program": "The DFT code and BoltzTraP2 26.3.1"}, "notes": ["A carrier's mass is the harmonic mean over directions.", "The distance to the next band is the least at one k-point, among the states within 0.1 eV of the edge.", "A density-of-states mass gives the effective density of states at 300 K, and can lie under the conductivity mass where a band isn't parabolic.", "Values are capped at 50 mₑ. A heavier mass is only rough, and the interpolation's noise can make it far too light.", "The remaining notes are on the crystal's structure and ground state.", "The gap of a halide in r²SCAN+rVV10 is typically 25 to 35% too narrow, by our tests."], "caution": "Some of these results are doubtful; see the notes after them.", "structure": {"cell": {"a": 6.698, "c": 15.491}, "sites": [["Cs", "2b", 0, 0, 0], ["Li", "2c", "1/3", "2/3", 0.25], ["Ce", "2d", "2/3", "1/3", 0.25], ["Cl", "12i", 0.0068, 0.3723, 0.1534]], "relaxed_in": "r²SCAN+rVV10", "starting_structure": "a calculated one from the Alexandria database"}, "values": {"electron_mass_mₑ": "over 50", "electron_masses_by_direction_mₑ": {"in the ab plane": "over 50", "along c": "over 50"}, "electron_density_of_states_mass_mₑ": 39, "effective_density_of_conduction_states_at_300_K_per_cm3": 6.1e+21, "conduction_bottom_at": "Γ", "distance_to_the_next_conduction_band_eV": 0.0, "hole_mass_mₑ": 16, "hole_masses_by_direction_mₑ": {"in the ab plane": 15, "along c": 18}, "hole_density_of_states_mass_mₑ": 13, "effective_density_of_valence_states_at_300_K_per_cm3": 1.2e+21, "valence_top_at": "M", "distance_to_the_next_valence_band_eV": 0.0}, "ground_state": {"method": "r²SCAN+rVV10", "program": "dft", "energy_above_hull_meV_per_atom": 47, "magnetic_order": "none"}, "notes_on_the_results": {"notes": ["The conduction band comes within 0.02 eV of its bottom at M too.", "Electrons, whose edge lies at Γ: 16000 mₑ in the ab plane and 56000 along c, with a harmonic mean of 21000. Their band comes within 0.02 eV of that edge at M, where the gap counts as direct. Their density-of-states mass, with all bands and valleys, is 38.9 mₑ. Two bands meet at the edge, to within 5 meV.", "The conduction band may be cerium's 4f, which r²SCAN misplaces.", "The interpolation failed our checks on a uniform k-mesh of 108 points, so these masses are from one of 324, with any finer points near the band edges."], "on_the_method": {"known_error": "We have no test on bands as narrow as its electrons' and holes', whose masses depend strongly on the functional, and whose real carriers often hop as small polarons."}}, "run_times": {"this_property": ["r²SCAN+rVV10 single point with band energies, 9 runs (18 atoms, 32 k-points): from 8 s (bands at 17 k-points) to 36 s (bands at 320 k-points) on 16 vCPUs (AMD EPYC), summing to 3.4 min.", "r²SCAN+rVV10 single point with band energies (18 atoms, 32 k-points, bands at 3 k-points): 12 s on 4 vCPUs (AMD EPYC).", "BoltzTraP2, band interpolation and Boltzmann transport, 2 runs (18 atoms, 28 bands): 7 s (58 irreducible k-points) and 9 s (328 irreducible k-points) on 4 vCPUs (Intel Xeon).", "Together these used 57 vCPU-minutes."]}}